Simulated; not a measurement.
{"material": "monolayer WSi₂N₄ on Al(111)", "family": "contacts to monolayer semiconductors", "design": {"channel": "WSi2N4", "contact": "Al", "face": null}, "system": "monolayer WSi₂N₄ on Al(111)", "channel": "WSi₂N₄", "contact": "Al", "contact_structure": "fcc", "contact_face": "(111)", "method": "One unstrained sheet on a slab of the contact, relaxed in r²SCAN+rVV10 by our DFT code, with 0.1 eV of Gaussian smearing, from a structure that the learned potential PET-MAD had chosen and relaxed. The free sheet's HSE06 band edges, with spin–orbit shifts from r²SCAN in VASP, are placed by the electrostatic potential at the sheet's innermost atoms. The values are the cells' weighted mean.", "check_against_measurements": {"summary": "Against published spectra of 18 monolayers on clean conductors (such as those of Bruix et al.), hole barriers were 0.20 eV off (root mean square, and 0.64 at worst), and the change from one channel to another 0.13 eV off, while three monolayer transistors' electron barriers (Xing et al. and Liu et al.) were 0.16 to 0.63 eV under the calculated ones. The change from one contact to another is much less sure: in those spectra it was 0.23 eV off, no better than predicting no change (0.20), and in devices, mostly of thicker flakes that were calculated as one sheet, it was 0.34 eV off against 0.42, a gain that rests on one laboratory's series, with only 5 of 14 large calculated changes measured at half their size or more. One more measured contact gave no result, as its relaxation didn't settle. A later comparison, with one spectrum each of MoSSe, WSSe, PtTe₂, phosphorene, arsenene and PbI₂ (such as that of Sakano et al.), was worse: their hole barriers were 0.38 eV off (0.73 for phosphorene), and a change of channel 0.41 eV, against 0.73 for predicting none. Beyond those, only the dichalcogenides of Mo and W, PtSe₂, InSe and GaSe were compared. The other properties, the metallic compounds and most of the other contacts weren't.", "properties": {"electron barrier": {"bar": "missed, with an error of 0.23 eV in a change of contact in spectra, against 0.20 for predicting no change, though it met the bar in devices and, over all the spectra, for a change of channel", "least_change_taken_as_resolved": "0.45 eV"}, "hole barrier": {"bar": "missed, with an error of 0.23 eV in a change of contact in spectra, against 0.20 for predicting no change, though it met the bar in devices and, over all the spectra, for a change of channel", "least_change_taken_as_resolved": "0.45 eV"}}, "failed": {"a barrier's change between two contacts, against spectra": "an error in a change of 0.23 eV, against a bar of 0.40 and 0.20 for predicting no change, though it beat that against devices"}}, "limits": "This is an ideal, clean and static contact to an undoped sheet, unlike a metal that is evaporated straight onto one. The free sheet's edges are moved rigidly, which leaves out the contact's screening of the gap and the mixing of their states. Barriers read from transistors can be far lower. Only pure Fe, Co and Ni have spin, and no charge density wave is looked for, though a contact's free top layer can relax into one. The sheet can shift one thin slab's work function by up to about 0.3 eV.", "definitions": "The electron barrier is the sheet's conduction edge less the Fermi level, and the hole barrier the Fermi level less its valence edge. The spacing is between the two facing planes of atoms. The work of separation parts the two without letting either relax.", "free_sheet": {"structure": "MoSi₂N₄ type (α₁)", "lattice_A": [2.892, 2.892], "ionisation_energy_eV": 5.548, "electron_affinity_eV": 2.854}, "values": {"electron_barrier_eV": 0.8, "hole_barrier_eV": 1.895, "work_function_of_slab_underside_eV": 4.131, "vacuum_level_change_on_adding_sheet_eV": -0.473, "rigid_work_of_separation_J_per_m2": 0.323, "spacing_between_outer_planes_A": 3.526}, "cells": [{"contact_thickness": "4 planes", "contact_strains": [0.0253, 0.0253], "area_A2": 7.24, "weight": 0.5, "values": {"electron_barrier_eV": 0.735, "hole_barrier_eV": 1.959, "work_function_of_slab_underside_eV": 4.047, "vacuum_level_change_on_adding_sheet_eV": -0.458, "rigid_work_of_separation_J_per_m2": 0.321, "spacing_between_outer_planes_A": 3.524}, "largest_force_eV_per_A": 0.013, "structure_from_learned_potential": {"cell_A": [[2.892, 0.0, 0.0], [-1.446, 2.504, 0.0], [0.0, 0.0, 30.772]], "symbols": ["W", "N", "Si", "N", "N", "Si", "N", "Al", "Al", "Al", "Al"], "positions_A": [[-0.003, 1.674, 20.27], [-0.004, 3.344, 21.537], [-0.003, 3.342, 23.266], [1.443, 2.507, 23.772], [-0.003, 3.344, 18.994], [-0.001, 3.344, 17.287], [1.445, 2.509, 16.763], [-0.005, 0.005, 13.837], [0.0, 1.67, 11.55], [1.446, 0.835, 9.286], [0.0, 0.0, 7.0]]}, "structure_after_dft": {"cell_A": [[2.892, 0.0, 0.0], [-1.446, 2.504, 0.0], [0.0, 0.0, 30.772]], "symbols": ["W", "N", "Si", "N", "N", "Si", "N", "Al", "Al", "Al", "Al"], "positions_A": [[0.0, 1.674, 20.469], [0.0, 3.343, 21.72], [0.0, 3.343, 23.454], [1.446, 2.508, 23.948], [0.0, 3.343, 19.218], [0.0, 3.343, 17.484], [1.446, 2.508, 16.994], [-0.0, 0.0, 13.47], [0.0, 1.67, 11.137], [1.446, 0.835, 8.858], [0.0, 0.0, 6.528]]}}, {"contact_thickness": "5 planes", "contact_strains": [0.0253, 0.0253], "area_A2": 7.24, "weight": 0.5, "values": {"electron_barrier_eV": 0.864, "hole_barrier_eV": 1.83, "work_function_of_slab_underside_eV": 4.215, "vacuum_level_change_on_adding_sheet_eV": -0.488, "rigid_work_of_separation_J_per_m2": 0.324, "spacing_between_outer_planes_A": 3.528}, "largest_force_eV_per_A": 0.032, "structure_from_learned_potential": {"cell_A": [[2.892, 0.0, 0.0], [-1.446, 2.504, 0.0], [0.0, 0.0, 33.041]], "symbols": ["W", "N", "Si", "N", "N", "Si", "N", "Al", "Al", "Al", "Al", "Al"], "positions_A": [[-0.003, 1.674, 22.538], [-0.003, 3.344, 23.806], [-0.002, 3.341, 25.534], [1.445, 2.507, 26.041], [-0.003, 3.344, 21.262], [-0.003, 3.344, 19.554], [1.443, 2.509, 19.03], [-0.006, 0.005, 16.093], [0.0, 1.67, 13.808], [1.446, 0.835, 11.541], [0.0, 0.0, 9.285], [0.0, 1.67, 7.0]]}, "structure_after_dft": {"cell_A": [[2.892, 0.0, 0.0], [-1.446, 2.504, 0.0], [0.0, 0.0, 33.041]], "symbols": ["W", "N", "Si", "N", "N", "Si", "N", "Al", "Al", "Al", "Al", "Al"], "positions_A": [[0.003, 1.676, 22.759], [0.003, 3.346, 24.01], [0.003, 3.346, 25.744], [1.449, 2.511, 26.238], [0.002, 3.346, 21.508], [0.003, 3.346, 19.775], [1.448, 2.511, 19.284], [0.0, 0.0, 15.756], [0.0, 1.67, 13.446], [1.446, 0.835, 11.155], [0.0, 0.0, 8.865], [0.0, 1.67, 6.558]]}}], "run_times": ["starting structure from the learned potential PET-MAD, 2 runs (11 to 12 atoms): 19 to 26 s each on 16 vCPUs (AMD EPYC, Intel Xeon).", "r²SCAN+rVV10 relaxation in our DFT code, 2 runs (11 to 12 atoms): 75 to 82 s each on 16 vCPUs (AMD EPYC).", "r²SCAN+rVV10 single point in our DFT code, 2 runs (11 to 12 atoms): 16 to 36 s each on 16 vCPUs (AMD EPYC).", "r²SCAN+rVV10 single points on the whole and its two parts in our DFT code, 2 runs (11 to 12 atoms): 20 to 27 s each on 16 vCPUs (AMD EPYC)."]}